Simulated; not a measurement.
{"step": "C2H6* → 2 CH3*", "face": "Rh(100)", "about": "Part of a network of reactions for the thermal atomic layer deposition of Rh on itself. The slab was cut from the crystal at rev-vdW-DF2's lattice (a = 3.811 Å), and is 7.6 Å thick, with its lowest 60% of atoms held. In rev-vdW-DF2 its surface energy is 14% above that of the lowest face that was tried, (111). In rev-vdW-DF2's tests of this slab with Cl, CO and an adatom, a finer k-mesh than the energies' moved an energy of adsorption by up to 0.01 eV (0.6%), a wider cell (where the site was the same) by 0.007 eV (0.4%), and more held layers by 0.02 eV (1.1%), where the percentages are of those energies' mean size.", "method": "Plane-wave PAW DFT in our DFT code. rev-vdW-DF2 made the structures and vibrations, from starts that learned potentials proposed, and r²SCAN+rVV10, optB88-vdW and RPBE are single points on those structures. optB88-vdW is close kin to rev-vdW-DF2, so their agreement shows little, and RPBE has no dispersion, so it binds large fragments too weakly. A star marks what is adsorbed. Each fragment is alone in its cell on a clean face, where a film that grows is crowded and rough. Energies are electronic, with no zero-point energy unless they say so. The slab is Rh80, with its lowest 48 atoms held, in a cell of 1.16 nm² by 25 Å, with a dipole correction. Its k-mesh is 2×2 shifted for structures and 3×3 for energies, which are extrapolated from a Gaussian smearing of 0.2 eV. Each energy had a search for lower electronic states. rev-vdW-DF2's also tested for a magnet, and the other methods have spin only where it found one. Wavenumbers are with the slab held still, so by the reduced mass the stretch of a bond to one of its atoms is too low, by up to about half where that atom is much the lighter. Reactants and products are each at their lowest found, and apart, from runs that aren't among those timed here. Free molecules and solids were relaxed in rev-vdW-DF2 too, in cells and meshes of their own, and each method has one cutoff for them and the slab. Atoms count as bonded within 1.22 times the sum of their covalent radii plus 0.1 Å, and hollows of different stacking aren't told apart.", "search": "The learned potential PET-MAD began 18 scans and 40 guesses with the bonds half made, and refined the lowest, which it also tried at 24 other places. Another learned potential climbed from 32 copies of the lowest tops. DFT tried 1 of the lowest paths, and a lower one may exist. Moves between sites and conformers are taken to be faster than the step. One calculator jumped between all these structures, which is the likely cause of any warning on its trajectory's energy.", "known_errors": ["Against 15 barriers of small molecules on Ru, Rh, Ir and NiAl, derived from measurements (three are those of functionals that match molecular beams, one of them RPBE), the mean absolute error was 0.41 eV (46% of the mean size) in rev-vdW-DF2, 0.50 (55%) in r²SCAN+rVV10, 0.35 (39%) in optB88-vdW and 0.16 (18%) in RPBE. On average rev-vdW-DF2 put the 7 from the gas 0.56 eV (77%) too low, the 5 splittings on the surface 0.29 eV (31%) too low and the 3 recombinations 0.28 eV (22%) too high. In rev-vdW-DF2, 29 differences between them of over 0.2 eV (0.87 on average) were 58% off, and 86% had the right sign. So rev-vdW-DF2 missed our pass mark (0.2 eV and 25%, with differences under 50% off and 85% right in sign). RPBE met it. Trends between faces are barely tested. No measured case had a halogen, a precursor or a large ligand, or was on Mo or a silicide.", "A random 162 steps were searched again on PET-MAD alone, about three times as hard and from another seed. In rev-vdW-DF2 its top was over 0.1 eV lower (about 14% of a typical barrier) in 24, and that much higher in 11. Only 10 of the lower ones were converged saddles that lead to the products, and those were at most 0.5 eV lower.", "As a test of the program alone, VASP made r²SCAN+rVV10 single points on the same structures for 1099 steps of smaller fragments without spin. Its barriers differed from our DFT code's by a mean 0.004 eV (0.6% of their mean size), and by at most 0.03."], "outcome": "The top is a saddle that was converged on DFT's forces, with a negative curvature along its mode. DFT relaxations from its two sides gave the structures before and after it. Those could stop at 0.05 eV/Å, so either may be a shelf and no true minimum.", "top_above_the_reactants_eV": {"rev-vdW-DF2": 1.66, "r²SCAN+rVV10": 1.63, "optB88-vdW": 1.76, "RPBE": 2.02, "range": "0.39 eV, 22% of their mean size (0.13 eV without RPBE)"}, "top_above_the_free_molecule_eV": {"rev-vdW-DF2": 1.35, "r²SCAN+rVV10": 1.21, "optB88-vdW": 1.4, "RPBE": 2.24, "range": "1.03 eV, 66% of their mean size (0.19 eV without RPBE)", "signs": "agree"}, "reaction_energy_eV": {"rev-vdW-DF2": 0.1, "r²SCAN+rVV10": -0.08, "optB88-vdW": 0.22, "RPBE": 0.53, "range": "0.61 eV, 262% of their mean size (0.30 eV without RPBE)", "signs": "differ"}, "rates": {"about": "By transition-state theory, at kT/h over the highest in free energy of the top and the two sides, with no tunnelling, diffusion or count of equivalent paths. Where two fragments meet, a constant is per site, and is to be multiplied by both coverages. The adsorbate's atoms vibrate harmonically on a rigid slab, with imaginary modes and those under 50 cm⁻¹ raised to that, which understates the entropy of what is loosely bound.", "°C": [200, 300, 400], "forward": {"rev-vdW-DF2_zero_point_change_to_the_top_eV": -0.17, "rev-vdW-DF2_prefactor_over_the_top_at_300_°C_per_s": "2.2e+11", "log10_rate_constant_per_s": {"rev-vdW-DF2": [-4.6, -1.8, 0.2], "r²SCAN+rVV10": [-4.3, -1.5, 0.4], "optB88-vdW": [-5.7, -2.7, -0.6], "RPBE": [-8.5, -5.0, -2.5], "range": [4.2, 3.5, 2.9], "range_without_RPBE": [1.4, 1.2, 1.0]}}, "backward": {"rev-vdW-DF2_zero_point_change_to_the_top_eV": -0.01, "rev-vdW-DF2_prefactor_over_the_top_at_300_°C_per_s": "5.2e+12", "log10_rate_constant_per_s": {"rev-vdW-DF2": [-3.9, -1.0, 1.0], "r²SCAN+rVV10": [-5.5, -2.3, -0.1], "optB88-vdW": [-3.7, -0.8, 1.2], "RPBE": [-3.1, -0.4, 1.6], "range": [2.4, 1.9, 1.7], "range_without_RPBE": [1.8, 1.5, 1.3]}}, "from_the_gas": {"about": "Of an ideal gas that is trapped at every collision, and then either leaves or takes this step, on 15 sites a nm².", "collisions_per_site_and_s_at_10_Pa": [15000.0, 13000.0, 12000.0], "log10_chance_per_collision": {"rev-vdW-DF2": [-15.6, -13.3, -11.6], "r²SCAN+rVV10": [-14.1, -12.1, -10.5], "optB88-vdW": [-16.1, -13.7, -11.9], "RPBE": [-25.1, -21.1, -18.2], "range": [11.0, 9.0, 7.7], "range_without_RPBE": [2.0, 1.6, 1.4]}}}, "in_rev-vdW-DF2": {"apart": {"C2H6*": "no bond to the slab", "CH3*": "C to 2 Rh; H to 1 Rh"}, "along_the_path": {"before": {"eV_against_the_top_on_the_structures_mesh": -1.66, "parting_C1–C5_Å": 1.52, "bonded": "no bond to the slab"}, "top": {"eV_against_the_top_on_the_structures_mesh": 0.0, "parting_C1–C5_Å": 1.9, "bonded": "C to 1 Rh (×2); H to 1 Rh (×2)"}, "after": {"eV_against_the_top_on_the_structures_mesh": -1.29, "parting_C1–C5_Å": 2.82, "bonded": "C to 2 Rh (×2); H to 1 Rh (×2)"}}, "at_the_top": {"bonds_to_the_slab_Å": {"C1–Rh(s)": [2.15], "H2–Rh(s)": [1.88], "C5–Rh(s)": [2.14], "H6–Rh(s)": [1.88]}, "own_bonds_Å": {"C1–H2": 1.18, "C1–H3": 1.09, "C1–H4": 1.1, "C1–C5": 1.9, "C5–H6": 1.18, "C5–H7": 1.09, "C5–H8": 1.1}, "bader_charge_e": -0.04, "bader_charges_e": {"C1": -0.13, "H2": 0.01, "H3": 0.05, "H4": 0.06, "C5": -0.13, "H6": 0.01, "H7": 0.05, "H8": 0.06}, "work_function_eV": {"clean": 5.37, "with_it": 4.74}, "d_band_centre_of_the_bonded_atoms_when_clean_eV": -1.7, "largest_move_of_a_slab_atom_Å": 0.33, "wavenumbers_cm-1": "593i 84 96 115 290 300 341 390 696 729 821 861 1170 1185 1280 1286 1358 1377 2051 2114 2979 2989 3073 3082", "structure_Å": "C1 0.00 0.00 2.25; H2 -0.38 0.93 1.63; H3 1.00 0.24 2.63; H4 -0.76 0.03 3.05; C5 -0.04 -1.90 2.26; H6 0.32 -2.83 1.64; H7 -1.03 -2.13 2.66; H8 0.73 -1.92 3.04; Rh(s) -0.02 -0.96 0.33; Rh(s) -0.02 1.77 -0.01; Rh(s) -0.02 -3.68 -0.01"}}, "notes": ["In RPBE the reactant lies above the free molecule at this structure, so that method's rates here mean little.", "No barrier was sought between the gas and its adsorbed state."], "run_times": ["a search for a fragment's poses with the learned potential PET-MAD (88 atoms): 186 s on 16 vCPUs (AMD EPYC).", "a search for a step's saddles with the learned potential PET-MAD (88 atoms): 2,784 s on 16 vCPUs (Intel Xeon).", "rev-vdW-DF2 search for a saddle and its ends in our DFT code, with the learned potential PET-MAD choosing the steps (88 atoms): 1,511 s on 16 vCPUs (Intel Xeon).", "rev-vdW-DF2 relaxation of a slab in our DFT code (80 atoms): 67 s on 16 vCPUs (Intel Xeon).", "rev-vdW-DF2 single point on a slab in our DFT code, with a search for lower electronic states, 3 runs (80 to 88 atoms): 36 to 654 s each on 16 vCPUs (AMD EPYC, Intel Xeon).", "r²SCAN+rVV10 single point on a slab in our DFT code, with a search for lower electronic states, 2 runs (80 to 88 atoms): 157 to 306 s each on 16 vCPUs (AMD EPYC).", "optB88-vdW single point on a slab in our DFT code, with a search for lower electronic states, 2 runs (80 to 88 atoms): 85 to 129 s each on 16 vCPUs (AMD EPYC, Intel Xeon).", "RPBE single point on a slab in our DFT code, with a search for lower electronic states, 2 runs (80 to 88 atoms): 63 to 153 s each on 16 vCPUs (AMD EPYC, Intel Xeon).", "searches for saddles and their ends with a learned potential, and not DFT (88 atoms): 21 s on one shared H100.", "rev-vdW-DF2 force constants of an adsorbate by finite differences in our DFT code, 2 runs (88 atoms): 841 to 1,489 s each on 16 vCPUs (Intel Xeon)."]}